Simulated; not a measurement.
{"material": "amorphous Si₇₃Mg₂₇ oxynitride with 72% N", "family": "silicate glasses and oxynitrides", "design": {"base": "Si", "second": "Mg", "second_percent": 27, "third": null, "third_percent": 0, "fourth": null, "fourth_percent": 0, "nitrogen": 72}, "nominal_atomic_percent": {"Mg": 11.88, "N": 40.31, "O": 15.68, "Si": 32.13}, "method": "One cell of this glass, which learned potentials quenched from the melt and DFT then relaxed. One cell's values scatter about the glass's. Springs kept the hot anions from pairing. So fast a quench leaves more disorder than a real glass has, and the composition may really crystallise or unmix. VASP then calculated the cells in r²SCAN+rVV10 at one k-point, without spin. A cell counts as relaxed if no force is over 0.15 eV/Å. A learned potential proposes how the ions follow a strain or a field, and directions in which it slides are pinned. That can leave one cell's modulus a fifth too high. The moduli are Voigt's averages, an upper bound. Neighbours are counted within 1.32 times the cation's usual distance to its three nearest anions, and their means are over the cations. The mean bond length averages each kind of bond's median. The formation energy is from the elements' crystals and molecules, whose runs had their own cutoff and k-meshes, with no correction. The electrons' responses are plain r²SCAN's. The spectrum is of independent electrons on a finer mesh, with the empty bands raised by HSE06's shift. Tauc's line is fitted where α is 30,000 to 200,000 per cm, and no gap is given where it ends well below the cells' lowest transitions. The index is at 633 nm, from ε∞ in a finite field, with that spectrum's dispersion.", "check_against_measurements": {"summary": "Against measurements on dense films and bulk glasses of oxides and oxynitrides, this method's mean error, and its root-mean-square error in a change, were: density 1% low and 5% (45 cases); Young's modulus 18% low and 21% (29 cases); index 1% high and 3% (34 cases); dielectric constant κ 3% low and 37% (76 cases); Tauc gap 13% low and 23% (31 cases, and 1 with no value). Over amorphous materials of all sorts, they were 1% high and 2% for 50 bond lengths, and 1% high and 13% for 53 coordination numbers. No formation energy or thermal conductivity was compared.", "properties": {"density": {"bar": "met", "least_change_taken_as_resolved": "12%"}, "Young's modulus": {"bar": "missed, with an error in a change of 21% (23% among films), against a bar of 11% and 64% for predicting no change", "least_change_taken_as_resolved": "26%"}, "refractive index": {"bar": "missed, with an error in a change of 4.1% among films, against a bar of 3.5% and 19% for predicting no change", "least_change_taken_as_resolved": "7%"}, "dielectric constant κ": {"bar": "missed, with an error in a change of 37% (45% among films), against a bar of 15% and 90% for predicting no change", "least_change_taken_as_resolved": "57%"}, "Tauc gap": {"bar": "missed, with an error in a change of 23%, against a bar of 9% and 39% for predicting no change", "least_change_taken_as_resolved": "26%"}, "mean bond length": {"bar": "missed, with an error in a change of 2.7% among films, against a bar of 2% and 22% for predicting no change", "least_change_taken_as_resolved": "4%"}, "mean coordination number": {"bar": "missed, with an error in a change of 13% (15% among films), against a bar of 10% and 69% for predicting no change", "least_change_taken_as_resolved": "17%"}}}, "atoms_in_the_cell": {"Mg": 13, "N": 42, "O": 16, "Si": 33}, "density_g_per_cm3": 2.953, "youngs_modulus_gpa": 174.306, "mean_coordination": 4.13, "mean_bond_length_angstrom": 1.847, "formation_energy_ev_per_atom": -1.611, "bulk_modulus_gpa": 117.981, "shear_modulus_gpa": 69.513, "failures": [], "structure_from_the_learned_potential": {"cubic_cell_side_angstrom": 10.561, "positions_angstrom": {"Mg": [[8.032, 2.79, 6.57], [3.373, 9.181, 9.302], [10.035, 7.092, 2.617], [2.245, 1.805, 0.227], [0.098, 4.126, 0.545], [4.772, 3.535, 7.683], [4.3, 5.322, 5.373], [7.36, 8.027, 8.801], [4.127, 0.22, 5.8], [8.005, 9.908, 2.336], [7.129, 4.493, 9.817], [5.691, 8.95, 3.622], [9.593, 1.903, 3.508]], "N": [[4.86, 10.51, 0.341], [0.295, 9.868, 5.531], [8.051, 6.121, 2.551], [6.0, 0.409, 2.892], [3.221, 10.455, 2.733], [4.055, 1.92, 8.825], [8.206, 9.806, 6.506], [0.539, 0.596, 3.153], [6.969, 3.042, 2.716], [9.591, 3.945, 3.568], [6.78, 1.456, 7.514], [4.756, 4.936, 9.382], [1.377, 2.283, 8.02], [0.172, 10.009, 7.925], [2.857, 10.196, 7.272], [0.131, 6.494, 0.67], [1.421, 8.04, 9.291], [1.551, 8.429, 3.781], [7.88, 6.432, 10.244], [1.474, 7.654, 6.614], [0.344, 2.094, 0.2], [2.531, 2.737, 3.203], [8.491, 3.853, 0.875], [4.201, 2.156, 1.235], [5.842, 9.738, 5.672], [5.617, 6.171, 1.159], [3.003, 3.68, 6.136], [6.876, 8.577, 1.378], [5.2, 8.052, 9.666], [3.067, 6.408, 0.03], [4.926, 2.242, 4.798], [2.343, 3.882, 0.434], [8.635, 1.087, 1.621], [0.014, 4.414, 6.43], [2.026, 5.169, 8.293], [6.62, 2.093, 10.259], [5.634, 6.191, 4.024], [9.092, 1.22, 9.309], [8.147, 5.485, 5.264], [6.986, 7.254, 7.015], [7.967, 4.528, 7.799], [10.098, 6.328, 8.404]], "O": [[2.806, 6.237, 4.731], [2.256, 0.229, 9.692], [10.132, 3.821, 9.048], [4.101, 7.857, 2.729], [9.557, 8.952, 3.116], [3.796, 4.904, 2.574], [0.115, 6.33, 4.435], [9.555, 1.588, 6.412], [2.536, 1.161, 5.034], [7.446, 1.478, 4.912], [5.736, 4.793, 6.539], [9.276, 8.403, 9.544], [2.061, 8.531, 1.192], [7.423, 8.054, 4.417], [10.514, 9.992, 0.299], [7.02, 10.003, 9.488]], "Si": [[2.633, 1.041, 8.312], [3.31, 2.664, 4.822], [9.736, 0.007, 6.621], [7.277, 6.406, 4.086], [3.259, 3.553, 1.849], [0.268, 9.639, 3.862], [7.41, 1.038, 9.035], [9.809, 4.958, 4.928], [7.169, 6.88, 1.171], [7.122, 8.561, 5.998], [1.625, 3.838, 7.127], [1.55, 7.119, 4.95], [1.65, 7.258, 0.268], [1.375, 9.412, 6.806], [0.119, 9.266, 9.406], [6.966, 0.411, 6.196], [8.265, 4.307, 2.509], [2.742, 8.788, 2.625], [2.091, 1.073, 3.422], [6.225, 1.883, 3.8], [9.624, 4.817, 7.854], [5.977, 9.255, 0.058], [9.504, 6.811, 9.964], [7.138, 5.591, 6.726], [4.762, 6.483, 10.233], [7.604, 2.395, 1.184], [4.931, 1.635, 10.252], [1.191, 6.739, 8.06], [3.02, 4.884, 9.765], [10.528, 2.228, 9.08], [4.609, 0.576, 1.937], [9.774, 0.886, 0.389], [4.742, 6.223, 2.619]]}}, "structure_relaxed_by_dft": {"cubic_cell_side_angstrom": 10.548, "positions_angstrom": {"Mg": [[8.003, 2.796, 6.546], [3.369, 9.147, 9.256], [10.014, 7.081, 2.607], [2.245, 1.786, 0.236], [0.105, 4.114, 0.541], [4.78, 3.509, 7.671], [4.303, 5.332, 5.378], [7.345, 8.021, 8.794], [4.132, 0.228, 5.8], [7.989, 9.901, 2.341], [7.115, 4.481, 9.8], [5.688, 8.935, 3.623], [9.594, 1.915, 3.428]], "N": [[4.856, 10.508, 0.352], [0.271, 9.861, 5.527], [8.043, 6.121, 2.545], [6.004, 0.415, 2.893], [3.219, 10.45, 2.741], [4.039, 1.914, 8.815], [8.189, 9.799, 6.518], [0.538, 0.589, 3.143], [6.966, 3.045, 2.71], [9.597, 3.951, 3.542], [6.749, 1.468, 7.504], [4.753, 4.925, 9.373], [1.383, 2.274, 8.009], [0.184, 9.992, 7.919], [2.861, 10.168, 7.26], [0.129, 6.487, 0.667], [1.417, 8.021, 9.278], [1.556, 8.427, 3.787], [7.864, 6.425, 10.226], [1.465, 7.64, 6.599], [0.344, 2.081, 0.192], [2.525, 2.739, 3.203], [8.481, 3.854, 0.863], [4.194, 2.162, 1.236], [5.838, 9.725, 5.661], [5.61, 6.161, 1.164], [3.015, 3.686, 6.137], [6.857, 8.571, 1.38], [5.193, 8.04, 9.652], [3.062, 6.394, 0.032], [4.927, 2.241, 4.802], [2.335, 3.872, 0.43], [8.619, 1.093, 1.613], [0.024, 4.406, 6.415], [2.018, 5.16, 8.285], [6.606, 2.104, 10.238], [5.63, 6.202, 4.021], [9.076, 1.203, 9.299], [8.14, 5.466, 5.25], [6.977, 7.237, 7.007], [7.961, 4.513, 7.788], [10.081, 6.314, 8.386]], "O": [[2.805, 6.224, 4.708], [2.254, 0.208, 9.682], [10.123, 3.807, 9.033], [4.097, 7.854, 2.729], [9.539, 8.937, 3.105], [3.786, 4.9, 2.571], [0.113, 6.326, 4.423], [9.532, 1.601, 6.481], [2.531, 1.172, 5.044], [7.446, 1.476, 4.913], [5.738, 4.771, 6.523], [9.263, 8.394, 9.524], [2.069, 8.523, 1.189], [7.422, 8.049, 4.417], [10.5, 9.967, 0.313], [6.996, 9.996, 9.474]], "Si": [[2.626, 1.027, 8.3], [3.31, 2.672, 4.819], [9.721, 0.013, 6.638], [7.275, 6.404, 4.083], [3.242, 3.552, 1.846], [0.257, 9.627, 3.86], [7.397, 1.041, 9.018], [9.805, 4.946, 4.916], [7.157, 6.876, 1.167], [7.116, 8.551, 6.001], [1.63, 3.829, 7.121], [1.546, 7.108, 4.938], [1.649, 7.248, 0.271], [1.372, 9.4, 6.789], [0.125, 9.254, 9.401], [6.952, 0.415, 6.195], [8.26, 4.311, 2.496], [2.739, 8.79, 2.627], [2.082, 1.077, 3.432], [6.224, 1.888, 3.798], [9.617, 4.8, 7.838], [5.958, 9.246, 0.062], [9.489, 6.797, 9.945], [7.136, 5.576, 6.718], [4.755, 6.471, 10.224], [7.588, 2.402, 1.172], [4.919, 1.638, 10.237], [1.186, 6.726, 8.044], [3.017, 4.87, 9.75], [10.513, 2.211, 9.057], [4.607, 0.586, 1.945], [9.763, 0.874, 0.391], [4.733, 6.219, 2.621]]}}, "run_times": ["melt and quench on the learned potential PET-MAD-S 1.6 (with VASP's single points, to correct its pressure), 6 runs (98 to 104 atoms): 3,144 to 5,983 s each on 4 vCPUs (AMD EPYC, Intel Xeon).", "r²SCAN+rVV10 relaxation in VASP, 6 runs (98 to 104 atoms): 207 to 386 s each on 16 vCPUs (AMD EPYC).", "r²SCAN response to a field in VASP, 4 runs (98 to 100 atoms): 572 to 1,251 s each on 16 vCPUs (AMD EPYC).", "r²SCAN+rVV10 force constants in VASP, 4 runs (98 to 100 atoms): 460 to 760 s each on 16 vCPUs (AMD EPYC).", "r²SCAN+rVV10 elastic constants in VASP, 6 runs (98 to 104 atoms): 649 to 1,289 s each on 16 vCPUs (AMD EPYC, Intel Xeon).", "HSE06 levels in VASP, 4 runs (98 to 100 atoms): 88 to 239 s each on 16 vCPUs (AMD EPYC).", "r²SCAN optical spectrum in VASP, 4 runs (98 to 100 atoms): 427 to 653 s each on 16 vCPUs (AMD EPYC)."]}